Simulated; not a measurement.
{"series": "Guests making the same hops into vacancies of amorphous Mo₂C, in which only the guest changes", "guest": "Bi", "host": "amorphous Mo₂C", "what": "One Bi atom on a site of Mo, hopping into a vacancy of that site's element beside it. A real glass needn't diffuse by vacancies, which can close up, above all when it's warm.", "method": "Plane-wave PAW DFT in our DFT code, in neutral cells at the host's own lattice, with a Gaussian smearing of 0.1 eV and no vibrational terms. r²SCAN relaxed the atoms to about 0.025 eV/Å, and ran climbing-image elastic bands to 0.06, at the one k-point (¼, ¼, ¼) and without the program's default test that a top has only one unstable direction. Its energies are single points with a search for lower electronic states, on a shifted 2×2×2 mesh, with a smooth cutoff centred on 510 eV, and are extrapolated to no smearing. PBEsol and RPBE have the same structures, scaled to the host's volume in that functional, with no relaxation or search of their own, so a very low barrier can come out negative. They start from r²SCAN's state, or for a foreign guest from V to Ni afresh, with a moment on it.", "search": "The learned potential PET-MAD-S 1.6 tried 24 random vacancies, each with up to three of its nearest like atoms. 24 stayed open at both ends of a hop with a barrier, and each took its easiest such hop. r²SCAN ran 12 of them for the host's own atom, and these are among those that it confirmed. So they aren't a fair sample of all its sites, and probably favour that atom over a guest. A guest starts from that atom's band. The potential also relaxed three bowed paths for it, and r²SCAN ran the lowest that went another way, if that was about as low. Other neighbours' hops, and the vacancy's way back round the guest, weren't tried.", "definitions": "The substitution energy is that of exchanging a host atom for the guest, with both elements as reservoirs. It and the binding count from any lower state to which the host relaxed once its atom was put back (host_settled_by_eV). A vacancy's formation energy is against its own element too. The binding is positive where the guest makes the vacancy cheaper to form. The barrier is the path's top over its start. The activation over the host's own atom is the guest's barrier, less that atom's on the same hop and less the binding. An element's reference is its crystal, relaxed in each functional: rhombohedral Bi; body-centred cubic Mo. A rate is (kT/h) exp(−barrier/kT), with that prefactor assumed, for a guest that is already at the start. It ignores the hop back, and so is no rate of diffusion. Neighbours lie within 0.45 Å of the sum of the two covalent radii. Charges and volumes are Bader's, and are null where the program warned of unstable basins at or beside the guest, and for Be, whose charges proved erratic. Moments are Hirshfeld's, and in a host that is otherwise no magnet a small one on the cell alone may be an artefact. atoms_near lists those within 3.6 Å of the guest, by their x, y and z from it in Å. band is at the one k-point, and gives each image's distance of the guest from its start in Å, and its energy in eV. Of the other bands, an unfinished one was usually stopped as too high, so its top is no saddle, and one to no well ends under 0.05 eV below its top. band's_warnings are the program's own codes. estimated_change_at_a_relaxed_volume_eV comes from the pressures and the bulk modulus, and isn't included in any value.", "lab_check": "This sort of host hasn't been checked. In metallic glasses, changes between guests in the main method's mean activation over the host's own atom missed those in measured activation energies of diffusion by 105% of their size.", "known_errors": "Sites differ, and one guest's barriers in one host scatter by a median 60% of their mean. A missed path leaves a barrier too high. Twice as many bowed paths from another seed moved 48 barriers by a mean of 0.000 eV (0.0% of their mean size). Going from the one k-point to the mesh moved 1309 barriers of voids and vacancies by a mean of 0.05 eV (5% of their mean size), and a 3×3×3 mesh then moved 16 voids' barriers by a mean of 0.02 eV (1% of their mean size). VASP's r²SCAN, on the same structures, differed from 23 barriers by a mean of 0.005 eV (0.5% of their mean size). The test of a top's order left 13 voids' barriers unchanged, 12 of them in metallic glasses. Three more, in trial cells of nitrides, gave no comparison, as the repeat found a lower start. No larger cell was tried.", "the_host": {"cells": "3 periodic cells with no surface, chosen from four or five for a low energy and no strong Bragg peak, though so small a cell can be partly ordered or demixed. Learned potentials quenched them from the melt (NEP89, under 1 GPa, at about 40 and 200 K/ps). The learned PET-MAD-S 1.6 annealed each briefly and kept whichever of 470 or more local disturbances, swaps of unlike atoms among them, lowered it, and r²SCAN relaxed it to about zero stress. Such a glass can still settle further, and a deposited film can be more porous, less pure or crystalline.", "atoms_in_a_cell": {"C": 36, "Mo": 72}, "in_r²SCAN_without_spin": {"density_g_cm3": 9.02, "one_cell's_rough_bulk_modulus_GPa": 280, "states_at_the_Fermi_level_per_eV_and_atom": 0.53, "mean_Bader_charges_e": {"C": -1.48, "Mo": 0.74}}}, "over_the_hops": {"on_Mo_sites": {"substitution_energy_eV": {"count": 4, "mean": {"r²SCAN": 2.95, "PBEsol": 2.78, "RPBE": 2.9}, "r²SCAN's_range": [1.98, 4.05], "r²SCAN's_standard_error": 0.47, "methods'_agreement_beyond_0.05_eV": {"on_each_member's_sign": {"agree": 4, "disagree": 0}, "on_each_pair's_order": {"agree": 6, "disagree": 0}}}, "binding_to_the_vacancy_eV": {"count": 3, "mean": {"r²SCAN": 1.0, "PBEsol": 1.0, "RPBE": 0.94}, "r²SCAN's_range": [0.66, 1.36], "r²SCAN's_standard_error": 0.2, "methods'_agreement_beyond_0.05_eV": {"on_each_member's_sign": {"agree": 3, "disagree": 0}, "on_each_pair's_order": {"agree": 3, "disagree": 0}}}, "barrier_eV": {"count": 2, "mean": {"r²SCAN": 0.65, "PBEsol": 0.6, "RPBE": 0.57}, "r²SCAN's_range": [0.42, 0.87], "r²SCAN's_standard_error": 0.23, "methods'_agreement_beyond_0.05_eV": {"on_each_member's_sign": {"agree": 2, "disagree": 0}, "on_each_pair's_order": {"agree": 1, "disagree": 0}}}, "activation_over_the_host's_own_atom_eV": {"count": 2, "mean": {"r²SCAN": -1.52, "PBEsol": -1.55, "RPBE": -1.45}, "r²SCAN's_range": [-2.51, -0.54], "r²SCAN's_standard_error": 0.98, "methods'_agreement_beyond_0.05_eV": {"on_each_member's_sign": {"agree": 2, "disagree": 0}, "on_each_pair's_order": {"agree": 1, "disagree": 0}}}}}, "hops": [{"hop": 1, "cell": 1, "between_sites_of": "Mo", "no_barrier": "From both sites the guest relaxed to within 1 Å of one place, so it makes no hop between them.", "substitution_energy_eV": {"r²SCAN": 2.37, "PBEsol": 2.18, "RPBE": 2.39}, "binding_to_the_vacancy_eV": {"r²SCAN": 0.97, "PBEsol": 1.0, "RPBE": 0.94}, "barrier_of_the_host's_own_atom_eV": {"r²SCAN": 0.32, "PBEsol": 0.25, "RPBE": 0.34}, "vacancy's_formation_energy_with_no_guest_eV": {"r²SCAN": 1.56, "PBEsol": 1.97, "RPBE": 1.5}, "in_r²SCAN": {"with_no_vacancy": {"distance_from_the_site_Å": 0.3, "neighbours": {"C": {"count": 1, "shortest_Å": 2.63, "mean_Å": 2.63}, "Mo": {"count": 9, "shortest_Å": 2.66, "mean_Å": 2.85}}, "charge_e": -0.19, "volume_Å³": 20.2, "moment_μB": 0.0}, "at_the_start": {"neighbours": {"C": {"count": 1, "shortest_Å": 2.38, "mean_Å": 2.38}, "Mo": {"count": 8, "shortest_Å": 2.74, "mean_Å": 2.96}}, "charge_e": 0.1, "volume_Å³": 22.1, "moment_μB": 0.0, "atoms_near": "C 1.40 0.80 1.76; Mo 0.36 1.55 -2.23; C -2.03 -1.82 -0.61; Mo -2.12 -1.04 1.54; Mo 0.87 -1.49 2.28; Mo -1.31 -0.89 -2.44; Mo 2.31 1.85 -0.09; Mo -0.42 -3.02 0.08; C -1.19 2.59 -1.12; Mo 2.38 -1.94 -0.20; Mo 2.15 -0.53 -2.42; C -0.94 -0.67 3.31"}}}, {"hop": 2, "cell": 1, "between_sites_of": "Mo", "doubts": ["Some of these results are doubtful; see the notes after them."], "barrier_eV": {"r²SCAN": 0.42, "PBEsol": 0.39, "RPBE": 0.37}, "end_over_start_eV": {"r²SCAN": 0.42, "PBEsol": 0.38, "RPBE": 0.36}, "substitution_energy_eV": {"r²SCAN": 4.05, "PBEsol": 3.99, "RPBE": 3.98}, "binding_to_the_vacancy_eV": {"r²SCAN": 1.36, "PBEsol": 1.38, "RPBE": 1.21}, "activation_over_the_host's_own_atom_eV": {"r²SCAN": -2.51, "PBEsol": -2.56, "RPBE": -2.41}, "barrier_of_the_host's_own_atom_eV": {"r²SCAN": 1.57, "PBEsol": 1.57, "RPBE": 1.57}, "vacancy's_formation_energy_with_no_guest_eV": {"r²SCAN": 2.3, "PBEsol": 2.8, "RPBE": 2.22}, "log10_of_the_hop's_rate_per_s": {"100 °C": {"r²SCAN": 7.2, "PBEsol": 7.6, "RPBE": 7.9, "spread": 0.7}, "400 °C": {"r²SCAN": 10.0, "PBEsol": 10.2, "RPBE": 10.4, "spread": 0.4}}, "in_r²SCAN": {"with_no_vacancy": {"distance_from_the_site_Å": 0.1, "neighbours": {"Mo": {"count": 11, "shortest_Å": 2.86, "mean_Å": 3.0}}, "charge_e": -0.11, "volume_Å³": 20.6, "moment_μB": 0.0}, "at_the_start": {"neighbours": {"C": {"count": 1, "shortest_Å": 2.64, "mean_Å": 2.64}, "Mo": {"count": 8, "shortest_Å": 2.76, "mean_Å": 2.96}}, "charge_e": 0.27, "volume_Å³": 21.1, "moment_μB": 0.0, "atoms_near": "C -1.80 1.81 -0.66; C -0.70 -1.43 -2.23; Mo 2.73 0.35 0.24; Mo -2.41 -0.20 -1.36; C -1.40 -0.28 2.41; Mo -1.07 -2.62 -0.45; C 1.73 -0.08 2.31; Mo -1.63 1.84 1.52; Mo 1.15 2.47 1.00; Mo 1.54 -1.61 -2.02; Mo 1.53 -2.60 0.46; C 2.26 2.17 -0.75; Mo 0.44 -1.70 2.95; Mo -3.23 -0.32 1.28; Mo 0.13 1.05 3.36"}, "at_the_top": {"neighbours": {"C": {"count": 3, "shortest_Å": 2.51, "mean_Å": 2.59}, "Mo": {"count": 8, "shortest_Å": 2.8, "mean_Å": 3.07}}, "charge_e": 0.46, "volume_Å³": 21.4, "moment_μB": 0.0, "atoms_near": "C -2.19 1.14 0.43; C 2.14 1.38 0.45; C -0.93 -2.24 -1.14; Mo -2.62 -0.94 -0.23; Mo 1.32 -2.39 -0.88; Mo 0.91 1.68 2.14; Mo 2.48 -0.48 1.44; C -1.02 0.95 -2.68; Mo -1.80 0.88 2.44; Mo -1.13 -1.11 -2.82; Mo 2.78 0.90 -1.43; C 3.08 -1.32 -0.49; Mo 1.32 3.15 -0.41; Mo -1.42 3.16 0.56; Mo -2.78 1.53 -1.58; Mo -1.28 -3.29 0.67"}, "moving_most_across_the_top": "the guest", "at_the_end": {"neighbours": {"C": {"count": 2, "shortest_Å": 2.5, "mean_Å": 2.52}, "Mo": {"count": 9, "shortest_Å": 2.84, "mean_Å": 3.1}}, "charge_e": 0.49, "volume_Å³": 21.1, "moment_μB": 0.0}, "jump_Å": 1.53, "neighbours_left_behind": 3, "other_atoms_that_moved_over_1_Å": [], "band": [[0.0, 0.0], [0.2, 0.02], [0.4, 0.08], [0.6, 0.18], [0.8, 0.29], [1.1, 0.4], [1.4, 0.43], [1.5, 0.42]], "moved_with_spin": false, "rise_in_the_cell's_pressure_from_start_to_top_GPa": -0.06, "estimated_change_at_a_relaxed_volume_eV": {"barrier": 0.0}}, "notes_on_the_results": {"doubts": ["The end lies under 0.05 eV below the top, on the band or in the single points, so the guest may fall straight back.", "At the start, a host atom lies over 1 Å from its place in the hop of the host's own atom.", "At the end, a host atom lies over 1 Å from its place in the hop of the host's own atom."]}}, {"hop": 3, "cell": 2, "between_sites_of": "Mo", "no_barrier": "From both sites the guest relaxed to within 1 Å of one place, so it makes no hop between them.", "no_binding": "The guest's places with and without the vacancy are 1.5 Å apart, so the difference between two sites might count as binding.", "doubts": ["At the start, the guest lies over 1 Å from its place in the hop of the host's own atom."], "substitution_energy_eV": {"r²SCAN": 1.98, "PBEsol": 1.74, "RPBE": 1.91}, "barrier_of_the_host's_own_atom_eV": {"r²SCAN": 0.85, "PBEsol": 0.68, "RPBE": 0.78}, "vacancy's_formation_energy_with_no_guest_eV": {"r²SCAN": 2.46, "PBEsol": 2.88, "RPBE": 2.36}, "in_r²SCAN": {"with_no_vacancy": {"distance_from_the_site_Å": 0.2, "neighbours": {"Mo": {"count": 10, "shortest_Å": 2.78, "mean_Å": 2.94}}, "charge_e": -0.2, "volume_Å³": 21.2, "moment_μB": 0.0}, "at_the_start": {"neighbours": {"Mo": {"count": 8, "shortest_Å": 2.78, "mean_Å": 3.01}}, "charge_e": 0.11, "volume_Å³": 22.9, "moment_μB": 0.0, "atoms_near": "Mo 2.66 -0.72 0.36; Mo -0.69 -0.89 2.54; Mo -1.52 1.53 -1.76; C -2.71 0.18 -0.66; Mo 0.46 -2.87 0.43; Mo -2.53 0.95 1.21; C 0.01 -2.51 -1.62; Mo 2.37 1.09 -1.63; C -1.18 -0.20 -2.89; C 2.76 1.43 0.69; C 0.56 2.17 -2.28; Mo 1.97 0.56 2.66; C 0.06 1.17 3.15; Mo 1.85 -1.78 -2.26"}}}, {"hop": 4, "cell": 3, "between_sites_of": "Mo", "barrier_eV": {"r²SCAN": 0.87, "PBEsol": 0.8, "RPBE": 0.78}, "end_over_start_eV": {"r²SCAN": -0.14, "PBEsol": -0.24, "RPBE": -0.15}, "substitution_energy_eV": {"r²SCAN": 3.4, "PBEsol": 3.2, "RPBE": 3.34}, "binding_to_the_vacancy_eV": {"r²SCAN": 0.66, "PBEsol": 0.62, "RPBE": 0.67}, "activation_over_the_host's_own_atom_eV": {"r²SCAN": -0.54, "PBEsol": -0.53, "RPBE": -0.5}, "barrier_of_the_host's_own_atom_eV": {"r²SCAN": 0.75, "PBEsol": 0.71, "RPBE": 0.61}, "vacancy's_formation_energy_with_no_guest_eV": {"r²SCAN": 1.33, "PBEsol": 1.71, "RPBE": 1.27}, "log10_of_the_hop's_rate_per_s": {"100 °C": {"r²SCAN": 1.1, "PBEsol": 2.1, "RPBE": 2.4, "spread": 1.3}, "400 °C": {"r²SCAN": 6.6, "PBEsol": 7.2, "RPBE": 7.3, "spread": 0.7}}, "in_r²SCAN": {"with_no_vacancy": {"distance_from_the_site_Å": 0.4, "neighbours": {"C": {"count": 2, "shortest_Å": 2.63, "mean_Å": 2.65}, "Mo": {"count": 10, "shortest_Å": 2.61, "mean_Å": 2.89}}, "charge_e": -0.06, "volume_Å³": 19.1, "moment_μB": 0.0}, "at_the_start": {"neighbours": {"C": {"count": 1, "shortest_Å": 2.61, "mean_Å": 2.61}, "Mo": {"count": 9, "shortest_Å": 2.62, "mean_Å": 2.89}}, "charge_e": 0.01, "volume_Å³": 20.4, "moment_μB": 0.0, "atoms_near": "C -0.99 0.51 2.36; Mo 1.50 -2.04 0.67; Mo -0.47 2.29 -1.35; C 1.43 2.29 0.06; Mo -2.53 0.43 0.89; C 2.16 -1.07 -1.29; Mo -1.53 -0.17 -2.35; Mo 2.77 0.59 -0.27; Mo -1.74 -2.34 -0.49; Mo -1.00 -1.54 2.42; Mo 0.68 -2.29 -2.06; Mo 1.49 0.39 -2.81; C -2.76 -1.65 1.27"}, "at_the_top": {"neighbours": {"C": {"count": 2, "shortest_Å": 2.32, "mean_Å": 2.37}, "Mo": {"count": 8, "shortest_Å": 2.74, "mean_Å": 2.97}}, "charge_e": 0.2, "volume_Å³": 21.9, "moment_μB": 0.0, "atoms_near": "C -1.86 -0.15 1.37; C 1.00 1.74 -1.36; Mo 0.77 -2.57 -0.58; Mo 2.31 0.00 -1.54; Mo -1.58 1.98 1.20; Mo -1.55 -2.21 1.27; Mo 2.08 2.16 0.47; Mo -3.00 -0.26 -0.35; Mo -1.01 1.58 -2.48; Mo -0.68 0.11 3.21; C 1.54 -1.63 -2.46; C 3.48 0.46 0.30; Mo 3.11 -1.62 0.69"}, "moving_most_across_the_top": "the guest", "at_the_end": {"neighbours": {"C": {"count": 1, "shortest_Å": 2.42, "mean_Å": 2.42}, "Mo": {"count": 10, "shortest_Å": 2.7, "mean_Å": 2.98}}, "charge_e": 0.18, "volume_Å³": 19.8, "moment_μB": 0.0}, "jump_Å": 2.66, "neighbours_left_behind": 6, "other_atoms_that_moved_over_1_Å": [], "band": [[0.0, 0.0], [0.4, 0.25], [0.9, 0.67], [1.4, 0.86], [2.0, 0.51], [2.5, 0.03], [2.7, -0.12]], "moved_with_spin": false, "rise_in_the_cell's_pressure_from_start_to_top_GPa": -0.14, "estimated_change_at_a_relaxed_volume_eV": {"barrier": 0.01}}}], "run_times": ["r²SCAN relaxations and elastic bands in our DFT code, for a hop into a vacancy, 4 runs (107 atoms): 26 to 34 s each on one H200.", "searches for lower electronic states, and single points in r²SCAN, PBEsol and RPBE, in our DFT code, 5 runs (107 to 108 atoms): 27 to 96 s each on one H200.", "a search for paths on the learned potential PET-MAD-S 1.6, 4 runs (107 atoms): 42 to 886 s each on 4 vCPUs (AMD EPYC).", "r²SCAN relaxations and elastic bands in our DFT code, for a hop into a vacancy, 4 runs (107 atoms): 18 to 49 s each on one H100.", "searches for lower electronic states, and single points in r²SCAN, PBEsol and RPBE, in our DFT code, 10 runs (107 to 108 atoms): 29 to 93 s each on one H100.", "r²SCAN relaxations in our DFT code, of a guest on the host's site, 4 runs (108 atoms): 172 to 282 s each on 8 vCPUs (AMD EPYC 9755, Intel Xeon 6975P-C).", "r²SCAN relaxation of an element's crystal in our DFT code, 2 runs (1 to 2 atoms): 9 to 18 s each on 8 vCPUs (AMD EPYC).", "PBEsol relaxation of an element's crystal in our DFT code, 2 runs (1 to 2 atoms): 7 to 12 s each on 8 vCPUs (AMD EPYC).", "RPBE relaxation of an element's crystal in our DFT code, 2 runs (1 to 2 atoms): 6 to 13 s each on 8 vCPUs (AMD EPYC)."]}